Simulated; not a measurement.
{"formula": "Sr2CaTi3O9", "space_group": "P4/mmm", "property": "effective masses", "method": {"name": "r²SCAN without spin–orbit coupling or phonons, as the bare bands' conductivity masses, averaged over each edge's carriers at 300 K", "program": "The DFT code and BoltzTraP2 26.3.1", "known_error": "In our tests against HSE06 with spin–orbit coupling, r²SCAN's mean masses were 8% off for the electrons of 12 semiconductors and 13% off for the holes of nine, which were mostly too light."}, "notes": ["A carrier's mass is the harmonic mean over directions.", "The distance to the next band is the least at one k-point, among the states within 0.1 eV of the edge.", "The remaining notes are on the crystal's structure and ground state.", "The gap in r²SCAN is typically 20 to 30% too narrow, by our tests."], "structure": {"cell": {"a": 3.889, "c": 11.664}, "sites": [["Sr", "2g", 0, 0, 0.3318], ["Ca", "1a", 0, 0, 0], ["Ti", "1d", 0.5, 0.5, 0.5], ["Ti", "2h", 0.5, 0.5, 0.1638], ["O", "1c", 0.5, 0.5, 0], ["O", "2e", 0, 0.5, 0.5], ["O", "2h", 0.5, 0.5, 0.3321], ["O", "4i", 0, 0.5, 0.1622]], "relaxed_in": "r²SCAN", "starting_structure": "a calculated one from the Materials Project"}, "values": {"electron_mass_mₑ": 0.69, "electron_masses_by_direction_mₑ": {"in the ab plane": 0.67, "along c": 0.73}, "electron_density_of_states_mass_mₑ": 2.2, "effective_density_of_conduction_states_at_300_K_per_cm3": 7.9e+19, "conduction_bottom_at": "Γ", "distance_to_the_next_conduction_band_eV": 0.0, "hole_mass_mₑ": 1.9, "hole_masses_by_direction_mₑ": {"in the ab plane": 1.9, "along c": 1.9}, "hole_density_of_states_mass_mₑ": 5.2, "effective_density_of_valence_states_at_300_K_per_cm3": 3e+20, "valence_top_at": "A", "distance_to_the_next_valence_band_eV": 0.0}, "ground_state": {"method": "r²SCAN", "program": "dft", "energy_above_hull_meV_per_atom": 23, "magnetic_order": "none"}, "notes_on_the_results": {"notes": ["Three bands meet at the conduction bottom, to within 5 meV.", "Three bands meet at the valence top, to within 5 meV.", "The remaining notes are on the crystal's structure and ground state.", "Another structure of this formula, one from the Materials Project in space group Pm, lies 11 meV per atom below the crystal."]}, "run_times": {"this_property": ["r²SCAN single point with band energies (15 atoms, 50 k-points, bands at 44 k-points): 8 s on 4 vCPUs (AMD EPYC).", "r²SCAN single point with band energies, 5 runs (15 atoms, 50 k-points): from 8 s (bands at 224 k-points) to 21 s (bands at 320 k-points) on 16 vCPUs (AMD EPYC), summing to 72 s.", "BoltzTraP2, band interpolation and Boltzmann transport (15 atoms, 12 bands, 728 irreducible k-points): 19 s on 4 vCPUs (Intel Xeon).", "Together these used 21 vCPU-minutes."]}}